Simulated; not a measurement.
{"formula": "Ca2NF", "space_group": "Fd-3m", "property": "point defect", "of": {"defect": "interstitial H"}, "method": {"name": "r²SCAN supercell at one k-point, searched from several starting structures in PBEsol, relaxed in VASP, given its energies by single points in our DFT code, corrected for its size, and set against HSE06's band edges", "program": "VASP 6.6.1 for the supercells' structures, with our DFT code for their energies, our DFT code for the band edges and the permittivity, and pydefect 0.10.1 for the correction", "known_error": "Hydrogen's levels were 0.07 eV from measured ones on average in eight semiconductors; formation energies were 0.5 eV off for Schottky and Frenkel pairs, nearly all in halides, and a like calculation of neutral oxygen vacancies was 0.8 eV off. All those tests but the oxygen vacancies' had VASP's energies for the supercells, and not our DFT code's. The cells weren't relaxed again in our DFT code, which would usually change the energies only slightly."}, "notes": ["Charges from +1 to −1 were calculated, in a supercell of 64 atoms whose images lie 9.9 Å apart. There, at one mean-value k-point, away from Γ, VASP relaxed twelve defect structures with PBEsol, and then, with r²SCAN, the best at each charge that the defect held. A relaxation stops, often at its first step in the second functional, once it is predicted to gain under 4 meV more in the first or 8 meV in the second, and that gain is counted. One that runs out of steps may have up to 50 meV left. The size correction (after Kumagai and Oba) uses a static permittivity of 17.0.", "Only its likeliest places were calculated, so a lower one may have been missed. Only the nearest neighbours are listed, so longer bonds may be left out. HSE06 often makes so wide a gap too narrow, by a few tenths of an eV or, in the widest, by over 2 eV, so levels may lie further from one edge or both than is given, and one just inside the true gap may be missed. The edges' error also passes into the formation energies of charged states, and of those with a shallow or localised carrier.", "The remaining notes are on the crystal's structure and ground state.", "The gap in r²SCAN is typically 20 to 30% too narrow, by our tests."], "caution": "Some of these results are doubtful; see the notes after them.", "structure": {"origin_choice": 2, "cell": {"a": 9.93}, "sites": [["Ca", "32e", 0.2396, 0.2396, 0.2396], ["N", "16c", 0, 0, 0], ["F", "16d", 0.5, 0.5, 0.5]], "relaxed_in": "r²SCAN", "starting_structure": "a calculated one from the Open Quantum Materials Database"}, "values": {"host_band_gap_eV": 3.0, "stable_charges": [1, -1], "transition_levels": [{"charges": "+1/-1", "above_valence_band_eV": 1.35, "below_conduction_band_eV": 1.65}], "formation_energy_with_fermi_level_at_valence_band_top_eV": {"+1": -1.09, "-1": 1.62}, "formation_energy_with_fermi_level_in_mid_gap_eV": 0.12, "growth_for_these_energies": {"favours_the_defect": "most", "chemical_potentials_from_elements_at_0_K_eV": {"H": -0.71}, "in_equilibrium_with": ["H₂ gas at 1000 K and 1 bar"]}}, "ground_state": {"method": "r²SCAN", "program": "our DFT code", "energy_above_hull_meV_per_atom": 0, "magnetic_order": "none"}, "notes_on_the_results": {"notes": ["Aligned by the mean electrostatic potential, HSE06's valence-band top lies 0.48 eV below r²SCAN's, and its conduction-band bottom 0.24 eV above r²SCAN's, whose gap is 2.27 eV with the supercell's settings. Unless it is said below, a deep level stays put while those edges move, so its depth changes by that edge's shift.", "The formation energies and levels are from single points in our DFT code with r²SCAN, at the same k-point, on the structures that VASP relaxed: the perfect cell's and the defect's at charges of +1, 0 and −1, and also as the trapped hole distorts it. The elements' energies are our DFT code's too, as the chemical potentials are. The structures, the spins and the orbitals that decide which states count are VASP's. So are r²SCAN's own gap and band edges above.", "The level (+1/−1) takes more than one electron at once (negative U), and there the charge 0 lies 0.62 eV higher with its hole self-trapped (and its self-interaction taken out).", "At a charge of +1, it has 1 N at 1.01 Å. At a charge of −1, it has 4 Ca at 2.31 Å and 4 F at 2.73 to 2.75 Å.", "These further numbers aren't settled. The distortion that traps the hole costs 0.59 eV, so that its light would peak at 1.68 eV.", "With the Fermi level at the valence-band top, the formation energy is 0.89 eV at a charge of 0. By these runs that charge is never stable.", "H₂ is taken as no richer than at 1000 K and 1 bar, and all else is at 0 K. Steam and hydrogen's other gaseous compounds are counted only as solids at 0 K, so in a crystal that hydrogen reduces easily the true formation energy is higher. With the Fermi level less than 1.09 eV above the valence-band top, or less than 1.38 eV below the conduction-band bottom, its energy is below zero, so it would form until it had pushed the Fermi level back.", "Another form of this crystal is 4 meV per atom lower, so this one may be unstable to a distortion that this supercell can't hold."]}, "run_times": {"this_property": ["Our DFT code, r²SCAN single point, 6 runs: from 9 s (16 atoms, 4×4×4 k-mesh) to 2.2 min (65 atoms, 1 k-point, spin-polarised) on 4 vCPUs, summing to 5.6 min.", "Our DFT code, HSE06 single point (16 atoms, 4×4×4 k-mesh): 20 s on 16 vCPUs (AMD EPYC).", "Our DFT code, r²SCAN single point with band energies, 2 runs (16 atoms, 4×4×4 k-mesh): 9 s (bands at 4 k-points) and 19 s (bands at 14 k-points) on 4 vCPUs.", "Our DFT code, r²SCAN DFPT Γ-point phonons, permittivity and Born charges with their ground state (16 atoms, 4×4×4 k-mesh, further k-points of its own for the field's response): 19 s on 16 vCPUs (AMD EPYC).", "pydefect, finite-size charge corrections, 17 runs: 2 to 4 s each on 4 vCPUs, summing to 38 s.", "Its runs, timed or not, include those on the perfect crystal, and any on an element, but not those behind its hull of competing phases."]}}